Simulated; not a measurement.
{"material": "amorphous SiO₂/largely crystalline HfO₂ with an oxide layer of 75% Ba and 25% B", "family": "dipole layers between amorphous silica and largely crystalline hafnia", "design": {"dopant": "B", "codopant": "Ba", "share": 75}, "added_cations_1e14_per_cm2": {"B": 1.81, "Ba": 5.44}, "method": "Learned potentials made this structure. NEP89 quenched the two films, and PET-MAD relaxed them, and then, with every mass set to 25 u, melted the middle of the stack at 5000 K, held it at 3200 K for 4.5 ps, cooled it to 1400 K in 9 ps and then to 100 K, and relaxed it. r²SCAN at 500 eV (PAW, Γ point, dipole correction) then relaxed it for up to 12 steps, towards 0.12 eV/Å. Atoms tagged 0 stayed where the potentials put them, and those tagged 2 moved as one body. The undoped stacks' and crystalline oxides' values were calculated beforehand in the DFT code, with the same PAW files. A threshold shift is the vacuum step of a blank, which is the same stack with a layer of HfO₂, less this stack's.", "check_against_measurements": "This method missed its check: for six elements, differences between mean shifts were 0.32 V off, where 0.25 was allowed and predicting no change gives 0.44. That supports a large change's direction, and not its size. The other quantities are unchecked. No measured shift was compared for B. No measured shift was compared for Ba.", "limits": "There is no silicon channel, gate metal or fixed charge, and the layer was put at the interface by hand. The potentials have no explicit long-range electrostatics. PET-MAD's energies favour large dipoles more than r²SCAN's do, so it probably exaggerates differences between layers. The slab's free faces can set its gap. The melt's height is fixed by an assumed volume for each oxide, which the added thickness mostly repeats.", "note": "This is one small glass. Its step scatters from glass to glass by 0.6 to 1.2 V, depending on the layer, so only the mean of many is a prediction. A state's shares are as the DFT code divides it among the atoms, and another division would give other shares.", "zero_of_the_shifts": "The blank only adds HfO₂ to HfO₂, which should shift nothing, yet its vacuum step lies 0.26 ± 0.05 V from that of the stack with no layer, for an unknown cause. So the zero of these shifts is unsure by about that much, and those from the blank were mostly more negative than the measured ones.", "threshold_shift_of_all_cells_V": {"mean": -1.201, "standard_error": 0.093, "cells": 127, "mean_from_the_stack_with_no_layer": -0.94}, "r2SCAN": {"vacuum_step_hafnia_less_silica_eV": 1.205, "slab_gap_eV": 2.893, "highest_filled_state_shares": {"O": 0.95, "Si": 0.0, "Hf": 0.05, "Ba": 0.0, "B": 0.0}, "lowest_empty_state_shares": {"O": 0.69, "Si": 0.19, "Hf": 0.01, "Ba": 0.1, "B": 0.0}, "threshold_shift_V": -3.063, "largest_force_left_eV_per_angstrom": 0.075, "dopants": {"B": {"effective_coordination_number": 2.94, "oxygen_bond_angstrom": 1.37, "share_of_its_oxygens_on_Si": 0.33, "share_of_its_oxygens_on_Hf": 0.67}, "Ba": {"effective_coordination_number": 5.49, "oxygen_bond_angstrom": 2.69, "share_of_its_oxygens_on_Si": 0.39, "share_of_its_oxygens_on_Hf": 0.67}}, "Si_O_Si_bridges": 43, "oxygens_on_one_Si": 10, "O_O_bonds": 0}, "structure_from_the_learned_potentials": {"cell_angstrom": [10.5, 10.5, 30.0], "elements": "O O Si O Si O O O O O Si Si O O O O O O O Si O O Si O O O O O Si O O O O Si O Si O Si O O Si O O O Si O O O Si O Si Si Si Si Si O O O O O O O O O Si Si Si Si O Si O Si Hf O O O Hf Hf O O O O O O Hf Hf O O O O O O O O O O O O O O O Hf Hf O O Hf Hf O O Hf Hf O O O Hf O O Hf Hf Hf O Hf O O O O O Hf O O Hf Hf O Hf O O O O Hf Hf O O Hf Hf Ba Ba B O O O Ba O Ba Ba O B O O Ba O O", "tags": "00010011011110000011101100110101000001010110010010111111110011111000000011221221212122212111122122222211211112222122112211212112221121111212111211111111111111111", "positions_angstrom": [[3.497, 2.172, 6.52], [4.709, 10.22, 8.848], [0.591, 2.062, 8.882], [7.444, 2.589, 9.424], [2.102, 1.363, 6.531], [1.678, 7.81, 5.423], [1.002, 2.039, 10.437], [7.1, 2.403, 12.561], [9.574, 1.588, 8.539], [8.322, 0.689, 10.927], [6.07, 3.401, 9.392], [8.785, 6.04, 11.511], [2.952, 3.551, 12.978], [1.025, 2.388, 5.865], [9.637, 4.157, 6.614], [4.038, 8.484, 6.075], [7.383, 0.137, 8.49], [5.687, 0.768, 6.68], [4.194, 6.178, 11.024], [6.68, 3.917, 12.112], [9.042, 6.506, 13.004], [10.448, 8.305, 9.156], [4.505, 10.292, 10.458], [7.986, 4.65, 11.447], [1.365, 6.654, 7.803], [8.922, 6.267, 8.234], [8.221, 5.898, 15.406], [2.293, 7.66, 10.058], [2.509, 8.99, 6.181], [6.235, 4.773, 13.374], [2.26, 10.498, 5.655], [3.158, 0.573, 10.842], [4.19, 7.248, 8.451], [8.236, 1.189, 9.358], [9.948, 6.637, 5.888], [6.011, 10.142, 7.822], [7.526, 5.428, 6.194], [3.923, 7.412, 10.085], [5.747, 3.474, 6.595], [5.088, 9.591, 14.538], [4.978, 2.168, 7.135], [10.179, 5.94, 10.589], [8.228, 7.284, 10.559], [4.911, 2.234, 8.778], [9.001, 5.64, 6.742], [4.951, 0.688, 16.615], [5.216, 6.1, 6.555], [1.629, 1.094, 8.079], [2.479, 2.314, 13.833], [0.963, 3.523, 8.242], [4.038, 0.092, 15.438], [9.479, 7.052, 9.509], [6.705, 9.519, 14.546], [7.087, 0.882, 12.01], [8.53, 7.144, 14.433], [5.585, 3.735, 10.893], [4.531, 8.719, 10.875], [2.663, 5.574, 15.21], [6.573, 4.87, 8.648], [2.074, 9.091, 7.733], [7.133, 7.991, 14.127], [5.723, 0.51, 11.25], [3.579, 1.265, 14.41], [7.359, 10.442, 13.32], [1.61, 0.733, 11.338], [6.244, 4.941, 7.041], [4.938, 7.596, 7.083], [1.471, 7.997, 8.729], [6.199, 8.6, 7.355], [1.042, 6.544, 6.204], [1.518, 5.007, 5.92], [0.704, 3.779, 6.64], [9.816, 9.686, 20.404], [2.932, 5.737, 18.239], [6.38, 6.533, 22.762], [9.88, 4.01, 22.572], [6.502, 3.892, 20.348], [8.129, 5.418, 23.054], [8.125, 9.297, 24.508], [8.394, 8.367, 20.087], [6.379, 4.009, 22.57], [8.09, 5.213, 20.926], [2.879, 6.532, 22.764], [3.104, 7.534, 20.031], [4.629, 5.419, 23.054], [1.128, 0.17, 23.04], [8.132, 6.858, 24.574], [2.546, 10.29, 18.642], [9.878, 1.29, 22.754], [1.433, 2.759, 15.049], [10.144, 5.55, 18.714], [0.717, 9.961, 11.323], [5.583, 2.346, 19.529], [4.626, 9.298, 24.512], [4.629, 6.857, 24.577], [7.49, 1.053, 17.639], [6.376, 9.261, 22.559], [4.627, 4.044, 24.523], [9.879, 6.536, 22.752], [4.627, 1.602, 24.569], [9.879, 9.264, 22.557], [6.38, 8.008, 24.145], [4.551, 6.227, 19.517], [4.619, 10.229, 20.825], [2.879, 9.259, 22.558], [6.598, 4.587, 15.424], [9.857, 4.32, 20.34], [0.215, 2.704, 19.521], [5.969, 4.992, 18.714], [1.128, 5.418, 23.053], [9.879, 8.006, 24.139], [1.13, 4.044, 24.525], [1.128, 1.602, 24.571], [10.266, 2.808, 16.695], [2.879, 8.007, 24.145], [2.878, 1.285, 22.753], [7.296, 3.422, 16.798], [5.579, 2.384, 17.487], [9.879, 2.752, 24.152], [6.378, 2.751, 24.15], [2.805, 9.647, 15.86], [1.309, 9.738, 17.275], [8.127, 4.044, 24.527], [4.679, 4.96, 20.964], [2.877, 4.008, 22.569], [5.855, 7.595, 19.899], [10.08, 0.05, 18.509], [4.627, 0.169, 23.038], [1.124, 6.857, 24.574], [6.378, 1.285, 22.756], [9.293, 1.952, 18.256], [6.56, 9.402, 20.309], [8.128, 1.602, 24.573], [2.739, 9.439, 20.444], [1.189, 0.19, 20.99], [9.732, 7.99, 15.003], [1.103, 5.309, 20.858], [1.127, 9.297, 24.511], [3.767, 4.803, 16.588], [8.128, 0.172, 23.039], [8.08, 0.226, 20.917], [3.69, 3.142, 17.77], [1.3, 6.671, 19.258], [2.878, 2.751, 24.148], [2.792, 2.602, 20.138], [4.283, 6.842, 13.714], [0.593, 2.054, 15.907], [4.989, 3.43, 15.658], [7.391, 9.883, 15.943], [0.957, 7.818, 17.537], [10.184, 10.048, 13.614], [5.378, 5.992, 16.108], [0.339, 5.509, 16.037], [2.334, 4.48, 10.83], [0.533, 0.688, 15.928], [7.132, 10.285, 17.292], [6.686, 9.42, 18.21], [8.244, 3.132, 19.506], [7.84, 6.836, 18.222], [1.54, 1.347, 12.855], [0.777, 8.303, 20.233]]}, "structure_after_r2SCAN": {"cell_angstrom": [10.5, 10.5, 30.0], "elements": "O O Si O Si O O O O O Si Si O O O O O O O Si O O Si O O O O O Si O O O O Si O Si O Si O O Si O O O Si O O O Si O Si Si Si Si Si O O O O O O O O O Si Si Si Si O Si O Si Hf O O O Hf Hf O O O O O O Hf Hf O O O O O O O O O O O O O O O Hf Hf O O Hf Hf O O Hf Hf O O O Hf O O Hf Hf Hf O Hf O O O O O Hf O O Hf Hf O Hf O O O O Hf Hf O O Hf Hf Ba Ba B O O O Ba O Ba Ba O B O O Ba O O", "tags": "00010011011110000011101100110101000001010110010010111111110011111000000011221221212122212111122122222211211112222122112211212112221121111212111211111111111111111", "positions_angstrom": [[3.497, 2.172, 6.52], [4.709, 10.22, 8.848], [0.591, 2.062, 8.882], [7.437, 2.585, 9.387], [2.102, 1.363, 6.531], [1.678, 7.81, 5.423], [1.024, 2.059, 10.425], [7.133, 2.41, 12.528], [9.574, 1.588, 8.539], [8.356, 0.706, 10.912], [6.067, 3.401, 9.4], [8.803, 6.001, 11.484], [3.179, 3.56, 12.95], [1.025, 2.388, 5.865], [9.637, 4.157, 6.614], [4.038, 8.484, 6.075], [7.383, 0.137, 8.49], [5.687, 0.768, 6.68], [4.198, 6.159, 10.99], [6.708, 3.926, 12.105], [9.108, 6.393, 12.979], [10.448, 8.305, 9.156], [4.528, 10.296, 10.463], [8.004, 4.618, 11.365], [1.365, 6.654, 7.803], [8.922, 6.267, 8.234], [8.39, 5.987, 15.428], [2.294, 7.663, 10.052], [2.509, 8.99, 6.181], [6.359, 4.808, 13.374], [2.26, 10.498, 5.655], [3.202, 0.612, 10.824], [4.19, 7.248, 8.451], [8.236, 1.189, 9.358], [9.948, 6.637, 5.888], [6.011, 10.142, 7.822], [7.526, 5.428, 6.194], [3.923, 7.411, 10.088], [5.747, 3.474, 6.595], [5.212, 9.558, 14.506], [4.978, 2.168, 7.135], [10.193, 5.916, 10.544], [8.244, 7.269, 10.561], [4.911, 2.234, 8.778], [9.001, 5.64, 6.742], [5.097, 0.717, 16.538], [5.216, 6.1, 6.555], [1.629, 1.094, 8.079], [2.672, 2.339, 13.813], [0.963, 3.523, 8.242], [4.176, 0.093, 15.391], [9.488, 7.048, 9.51], [6.825, 9.507, 14.518], [7.123, 0.887, 11.999], [8.683, 7.164, 14.375], [5.598, 3.74, 10.898], [4.528, 8.721, 10.868], [2.831, 5.587, 15.214], [6.573, 4.87, 8.648], [2.074, 9.091, 7.733], [7.287, 8.004, 14.054], [5.769, 0.497, 11.226], [3.759, 1.24, 14.302], [7.428, 10.463, 13.293], [1.666, 0.782, 11.351], [6.244, 4.941, 7.041], [4.938, 7.596, 7.083], [1.471, 7.997, 8.729], [6.199, 8.6, 7.355], [1.042, 6.544, 6.204], [1.518, 5.007, 5.92], [0.704, 3.779, 6.64], [10.009, 9.866, 20.356], [3.084, 5.816, 18.213], [6.568, 6.721, 22.689], [10.068, 4.198, 22.499], [6.668, 4.053, 20.294], [8.318, 5.606, 22.981], [8.314, 9.485, 24.435], [8.575, 8.549, 20.049], [6.568, 4.196, 22.497], [8.258, 5.38, 20.822], [3.068, 6.72, 22.69], [3.281, 7.72, 19.899], [4.817, 5.606, 22.981], [1.316, 0.358, 22.967], [8.321, 7.046, 24.501], [2.707, 10.42, 18.551], [10.067, 1.477, 22.681], [1.67, 2.819, 15.037], [10.313, 5.696, 18.669], [0.777, 10.007, 11.352], [5.782, 2.482, 19.468], [4.815, 9.486, 24.439], [4.818, 7.045, 24.504], [7.648, 1.099, 17.536], [6.565, 9.449, 22.485], [4.816, 4.232, 24.45], [10.068, 6.723, 22.679], [4.816, 1.79, 24.496], [10.068, 9.452, 22.483], [6.568, 8.195, 24.072], [4.734, 6.4, 19.465], [4.799, 10.408, 20.746], [3.068, 9.446, 22.485], [6.78, 4.647, 15.446], [10.025, 4.454, 20.281], [0.372, 2.865, 19.38], [6.108, 5.142, 18.632], [1.317, 5.606, 22.98], [10.068, 8.194, 24.066], [1.318, 4.232, 24.452], [1.317, 1.789, 24.498], [10.392, 2.893, 16.567], [3.068, 8.195, 24.072], [3.067, 1.473, 22.68], [7.505, 3.482, 16.805], [5.754, 2.406, 17.444], [10.068, 2.939, 24.079], [6.567, 2.939, 24.077], [2.923, 9.682, 15.799], [1.432, 9.855, 17.254], [8.316, 4.232, 24.453], [4.862, 5.133, 20.894], [3.066, 4.196, 22.496], [6.04, 7.734, 19.923], [10.246, 0.206, 18.427], [4.816, 0.357, 22.965], [1.313, 7.045, 24.501], [6.567, 1.473, 22.683], [9.408, 2.103, 18.185], [6.743, 9.556, 20.284], [8.317, 1.79, 24.5], [2.931, 9.615, 20.376], [1.382, 0.374, 20.904], [9.927, 8.028, 14.814], [1.277, 5.456, 20.788], [1.316, 9.485, 24.438], [3.948, 4.863, 16.614], [8.317, 0.36, 22.966], [8.27, 0.416, 20.829], [3.858, 3.168, 17.715], [1.48, 6.826, 19.232], [3.067, 2.939, 24.075], [2.942, 2.805, 20.108], [4.4, 6.855, 13.747], [0.761, 2.137, 15.842], [5.192, 3.482, 15.647], [7.55, 9.878, 15.888], [1.093, 7.932, 17.476], [10.23, 10.202, 13.674], [5.533, 6.06, 16.05], [0.501, 5.611, 16.1], [2.282, 4.524, 10.961], [0.696, 0.771, 15.84], [7.281, 10.325, 17.233], [6.813, 9.487, 18.153], [8.404, 3.272, 19.468], [8.018, 6.967, 18.252], [1.639, 1.452, 12.836], [0.956, 8.465, 20.182]]}, "run_times": ["melt and quench of 2 cells with the learned potential PET-MAD, 64 runs (161 atoms): 2,412 to 5,776 s each on 4 vCPUs (AMD EPYC, Intel Xeon).", "r²SCAN relaxation, 127 runs (161 atoms): 145 to 1,361 s each on 16 vCPUs (AMD EPYC, Intel Xeon).", "HSE06 single point, 4 runs (161 atoms): 415 to 1,049 s each on 16 vCPUs (AMD EPYC, Intel Xeon)."]}